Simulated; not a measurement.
{"formula": "La8Au2In", "space_group": "C2/m", "property": "magnetic ground state among collinear orders", "method": {"name": "r²SCAN", "program": "dft", "known_error": "On metals with no moment on V to Ni or in an f shell in our tests, it told rightly whether a magnet has a net moment or is an antiferromagnet in 4 of 7, gave moments to 7 of 18 that have no magnetic order, and made weak magnets' moments several times too large. Its competing phases and elements may have used any of our builds. Put on one zero, their energies agreed within 0.13 meV per atom in nine of ten, but about one magnetic run in fifty ended in another state."}, "notes": ["The moments are spins alone, and a site's is that within a sphere whose radius is about 0.4 of its atom's shortest bond.", "A label such as La1 counts that element's sites, in the structure's order.", "The values with spin–orbit coupling rest on a further run, with no atom moved and the spins started along c. All the others leave it out.", "The polarisation is averaged over about 0.1 eV."], "caution": "Some of these results are doubtful; see the notes after them.", "values": {"magnetic_order": "ferromagnetic", "kind_of_order_is_decided_in_this_method": false, "net_moment_μB_per_formula_unit": 1.93, "magnetisation_T": 0.062, "site_moments_μB": {"La1": 0.08, "La3": 0.2, "In": -0.07}, "spin_polarisation_at_fermi_level_percent": 2, "with_spin_orbit": {"sizes_of_spin_moments_μB": {"La": {"from": 0.0, "to": 0.2}}, "net_spin_moment_μB_per_formula_unit": 2.02}, "without_it_on_the_same_k_points": {"sizes_of_spin_moments_μB": {"La": {"from": 0.0, "to": 0.2}}, "net_spin_moment_μB_per_formula_unit": 2.03}, "list_of_orders": [{"order": "parallel spins", "energy_meV_per_magnetic_atom": 0}, {"order": "spins opposed in all of the La2–La2 pairs at 3.49 Å (0.2 μB on only 1/3 of the La)", "energy_meV_per_magnetic_atom": 5.9}, {"order": "no moments", "energy_meV_per_magnetic_atom": 9.9}]}, "structure": {"cell": {"a": 9.228, "b": 14.529, "c": 5.669, "beta": 105.73}, "sites": [["La", "4g", 0, 0.2423, 0], ["La", "4i", 0.3912, 0, 0.1959], ["La", "8j", 0.1851, 0.1141, 0.5698], ["Au", "4h", 0, 0.3139, 0.5], ["In", "2a", 0, 0, 0]], "relaxed_in": "r²SCAN", "starting_structure": "a calculated one from the Alexandria database"}, "ground_state": {"method": "r²SCAN", "program": "dft", "energy_above_hull_meV_per_atom": 97}, "notes_on_the_results": {"notes": ["By their coarse meshes of k-points, the list's energies can be several meV off.", "Another structure of this formula, one from Alexandria in space group C2/m too but with its atoms arranged differently, lies 68 meV per atom below the crystal.", "The magnetic order is undecided, since the lowest states are too close to rank with confidence. One of them has opposed spins and no net moment, and the values are for another. DFT often gives a metal weak moments that the real one lacks, so this one's may not be real.", "No state is clearly lower than this one, of those found from 19 collinear starts. The list's distances and energies, per magnetic atom, are from rougher runs with fewer k-points, on the structure relaxed from parallel spins. With the two compared states relaxed and with the full k-points, the best other state lies 0.6 meV per magnetic atom higher. One rougher run, whose opposed spins are slight within the atomic spheres, ended 0.2 meV per magnetic atom below parallel spins, and isn't counted among the other states. The atoms that count as magnetic here are half of the La."]}}